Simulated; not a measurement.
{"formula": "Rb12O5F2", "space_group": "C2/m", "property": "relaxed structure and formation energy", "method": {"name": "r²SCAN+rVV10", "program": "dft"}, "notes": ["The hull is built from a list of measured and predicted phases of these elements, in the same method. Most of those were relaxed by a learned potential and then loosely by DFT, which in a few left the potential's cell as it was.", "A label such as Rb1 counts that element's sites, in the structure's order.", "The formation energy is relative to bcc Rb, O₂ molecules and F₂ molecules.", "Our list of phases has no other structure of this formula, so none was compared.", "The gap in r²SCAN+rVV10 is typically 20 to 30% too narrow, by our tests."], "values": {"formation_energy_eV_per_atom": -1.446, "energy_above_hull_meV_per_atom": 54, "cohesive_energy_eV_per_atom": 2.81, "band_gap_eV": 1.23, "gap_is_direct": false, "least_direct_gap_eV": 1.31, "density_g_per_cm3": 3.91, "volume_Å3_per_atom": 25.53, "magnetic_order": "none", "dimensions_of_bonding": 3, "is_polar": false, "nearest_neighbours_Å": {"Rb–O": 2.6, "Rb–F": 2.74}, "neighbours": {"Rb1": "1 O at 2.60 Å and 2 F at 2.74 Å [RbOF₂, with angles of 74 and 129°]", "Rb2": "2 O at 2.72 and 3.00 Å and 2 F at 2.74 Å [RbO₂F₂, with angles of 87, 93, 95 and 169°]", "Rb3": "4 O at 2.79 to 3.06 Å [RbO₄, with angles of 102 to 127°]", "Rb4": "3 O (1 at 2.71, 1 at 2.82 and 1 at 2.94 Å) and 1 F at 2.75 Å [RbO₃F, with angles of 89 to 133°]", "O1": "6 Rb (2 at 2.60 and 4 at 2.95 Å, the nearest two 180° apart)", "O2": "7 Rb at 2.71 to 3.00 Å", "O3": "7 Rb at 2.72 to 3.06 Å", "F": "6 Rb (4 at 2.74 and 2 at 2.75 Å)"}, "shortest_distances_of_other_pairs_Å": {"Rb–Rb": 3.33}, "lowest_mixture_of_other_formulas": [{"formula": "Rb2O", "space_group": "Fm-3m", "share_of_atoms": 0.789, "formation_energy_eV_per_atom": -1.123, "structure_is_from": "the Materials Project"}, {"formula": "RbF", "space_group": "Fm-3m", "share_of_atoms": 0.21, "formation_energy_eV_per_atom": -2.916, "structure_is_from": "the Materials Project"}], "energy_above_that_mixture_meV_per_atom": 54}, "structure": {"cell": {"a": 15.714, "b": 7.074, "c": 9.089, "beta": 106.2}, "sites": [["Rb", "4i", 0.0508, 0, 0.2984], ["Rb", "4i", 0.5002, 0, 0.7182], ["Rb", "8j", 0.1555, 0.253, 0.059], ["Rb", "8j", 0.181, 0.2625, 0.6095], ["O", "2a", 0, 0, 0], ["O", "4i", 0.3019, 0, 0.1497], ["O", "4i", 0.3207, 0, 0.6566], ["F", "4h", 0, 0.2318, 0.5]], "relaxed_in": "r²SCAN+rVV10", "before_relaxation": {"source": "a calculated one from the Alexandria database", "space_group": "C2/m", "cell": {"a": 15.998, "b": 7.401, "c": 9.392, "beta": 106.5}, "sites": [["Rb", "4i", 0.0383, 0, 0.2928], ["Rb", "4i", 0.4951, 0, 0.7098], ["Rb", "8j", 0.155, 0.2519, 0.0567], ["Rb", "8j", 0.1826, 0.2666, 0.6116], ["O", "2a", 0, 0, 0], ["O", "4i", 0.3067, 0, 0.1507], ["O", "4i", 0.3169, 0, 0.655], ["F", "4h", 0, 0.2337, 0.5]]}}, "notes_on_the_results": {"notes": ["DFT reaches this structure both by itself and after a learned potential has taken the relaxation's first steps. No distortion of lower symmetry was looked for, except any that an order of spins or orbitals brings, so the crystal may be unstable against one.", "The relaxed crystal is itself among the listed phases, one from Alexandria.", "No moments survive from a start with parallel spins.", "The band gap is indirect, from the zone-boundary point k = (1, 0, 0) to Γ. The least direct gap lies at Γ. Here k is in the reciprocal axes of the conventional cell."], "on_the_method": {"known_error": "On compounds with a large volume per atom in our tests, it missed measured formation enthalpies by 0.06 eV per atom and volumes by 1.7% on average. Its competing phases and elements may have used any of our builds. Put on one zero, their energies agreed within 0.13 meV per atom in nine of ten, but about one magnetic run in fifty ended in another state."}}, "run_times": {"relaxation_and_ground_state": ["The learned potential PET-MAD, first guess at the structure, which DFT may not use (19 atoms): 14 s on 4 vCPUs (Intel Xeon).", "r²SCAN+rVV10 single point, 3 runs (19 atoms): from 6 s (3×3×3 k-mesh, spin-polarised) to 28 s (30 k-points, spin-polarised) on 16 vCPUs, summing to 57 s.", "r²SCAN+rVV10 relaxation, 2 runs (19 atoms): 10 s (3×3×3 k-mesh, 5 steps) and 11 s (30 k-points, 6 steps) on 16 vCPUs (Intel Xeon).", "r²SCAN+rVV10 single point with band energies, 2 runs (19 atoms, 30 k-points): 6 s (bands at 10 k-points) and 10 s (bands at 66 k-points) on 16 vCPUs.", "Together these used 26 vCPU-minutes."]}}